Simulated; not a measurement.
{"formula": "K2GeSe3", "space_group": "P-1", "property": "point defect", "of": {"defect": "interstitial K"}, "method": {"name": "r²SCAN+rVV10 supercell at one k-point, searched from several starting structures in PBEsol, corrected for its size, and set against HSE06's band edges", "program": "VASP 6.6.1, with our DFT code for the band edges and the permittivity, and pydefect 0.10.1 for the correction", "known_error": "This sort of defect wasn't checked systematically, but donors' levels deeper than 0.1 eV were 0.4 eV from measured ones on average, and anion vacancies' 0.6 eV; formation energies were 0.5 eV off for Schottky and Frenkel pairs, nearly all in halides, and a like calculation of neutral oxygen vacancies was 0.8 eV off."}, "notes": ["Charges from +1 to −1 were calculated, in a supercell of 48 atoms whose images lie 11.6 Å apart. There, at one mean-value k-point, away from Γ, VASP relaxed seven defect structures with PBEsol, and then, with r²SCAN+rVV10, the best at each charge that the defect held. A relaxation stops, often at its first step in the second functional, once it is predicted to gain under 4 meV more in the first or 8 meV in the second, and that gain is counted. One that runs out of steps may have up to 50 meV left. The size correction (after Kumagai and Oba) uses a static permittivity of 6.7 to 8.1 by axis.", "Only its likeliest places were calculated, so a lower one may have been missed. Only the nearest neighbours are listed, so longer bonds may be left out. HSE06 often makes so wide a gap too narrow, by a few tenths of an eV or, in the widest, by over 2 eV, so levels may lie further from one edge or both than is given, and one just inside the true gap may be missed. The edges' error also passes into the formation energies of charged states, and of those with a shallow or localised carrier.", "The remaining notes are on the crystal's structure and ground state.", "The gap in r²SCAN+rVV10 is typically 20 to 30% too narrow, by our tests."], "caution": "Some of these results are doubtful; see the notes after them.", "values": {"host_band_gap_eV": 2.67, "stable_charges": null, "transition_levels": [{"charges": "+1/0", "above_valence_band_eV": null, "below_conduction_band_eV": null}], "formation_energy_with_fermi_level_at_valence_band_top_eV": {"+1": 0.36, "0": null}, "formation_energy_with_fermi_level_in_mid_gap_eV": null, "growth_for_these_energies": {"favours_the_defect": "most", "chemical_potentials_from_elements_at_0_K_eV": {"K": -2.12}, "in_equilibrium_with": ["solid K₃GeSe₃ from the Materials Project"]}, "opposite_growth": {"chemical_potentials_from_elements_at_0_K_eV": {"K": -2.39}, "in_equilibrium_with": ["solid K₄Ge₃Se₈ (structure by analogy)", "solid K₂GeSe₄ from the Materials Project"], "adds_to_formation_energy_eV": 0.26}, "unpaired_electrons": {"+1": 0, "0": 1}}, "structure": {"cell": {"a": 6.811, "b": 7.371, "c": 8.497, "alpha": 74.47, "beta": 72.64, "gamma": 66.77}, "sites": [["K", "2i", 0.1004, 0.2023, 0.1176], ["K", "2i", 0.3563, 0.5368, 0.3146], ["Ge", "2i", 0.3594, 0.0596, 0.6872], ["Se", "2i", 0.1564, 0.3874, 0.716], ["Se", "2i", 0.2761, 0.9552, 0.4705], ["Se", "2i", 0.3708, 0.8132, 0.921]], "relaxed_in": "r²SCAN+rVV10", "starting_structure": "a calculated one from the Materials Project"}, "ground_state": {"method": "r²SCAN+rVV10", "program": "our DFT code", "energy_above_hull_meV_per_atom": 0, "magnetic_order": "none"}, "notes_on_the_results": {"notes": ["Aligned by the mean electrostatic potential, HSE06's valence-band top lies 0.32 eV below r²SCAN+rVV10's, and its conduction-band bottom 0.32 eV above r²SCAN+rVV10's, whose gap is 2.03 eV with the supercell's settings. Unless it is said below, a deep level stays put while those edges move, so its depth changes by that edge's shift.", "At a charge of +1, it has 4 Se at 2.99 to 3.12 Å and 4 K at 3.08 to 3.53 Å, and one K atom has moved 0.7 Å away from it. At a charge of −1, it has 2 Ge at 2.93 to 3.32 Å, 5 Se at 2.94 to 3.56 Å and 3 K at 3.10 to 3.51 Å, and one Se atom has moved 1.1 Å away from it. At a charge of 0 the defect has the localised electron. 28% of its orbital is on one Ge, with 56% in all on four Se nearby. The Ge's 4 bonds to Se, of 2.28 to 2.46 Å, lengthen by between 0.09 and 0.31 Å.", "From its element at 0 K, whatever else that would form, it costs 2.12 eV less.", "The following capture's numbers are only for information, and aren't settled, since the energy of one of its two charges isn't. At a charge of 0 the defect can capture a hole from the valence-band top, which frees 1.80 eV. The atoms then move, by 5.0 amu^½ Å in mass-weighted distance, and give 0.78 eV to phonons, so the emission peaks at 1.02 eV. Of that relaxation, 0.18 eV is the correction for the cell's size, mostly for the ions' polarisation beyond it. The motion and its forces are only those within the cell. By the forces that set off that motion, the phonons' mean energy is 20 meV, and so the Huang–Rhys factor is 39. That makes the band 0.29 eV wide at half its height in the cold, and 0.48 eV at 300 K. The two states' parabolas cross 0.34 eV up, which is the classical barrier to capture without light. Any error in HSE06's gap passes into these energies.", "At a charge of −1 the defect has more electrons than its kind usually holds. The extra electrons may be trapped on the host's atoms beside it, and no run shows whether they would be lower if trapped far away.", "At a charge of 0 the electron is loosely trapped. In our tests such ones came out up to 1.1 eV deeper than in HSE06, so that charge's energy and levels aren't settled. A charge more negative than 0 would be unusual for this defect, and isn't counted. That charge may be the lowest in mid-gap, so the energy there isn't settled. Whether a charge more negative than 0 is stable isn't known, since that turns on an energy that this method can't give.", "These numbers aren't settled, and are only for information. The charges that came out stable are +1, 0 and −1. With the Fermi level at the valence-band top, the formation energy came out at 2.16 eV at a charge of 0 and 4.56 eV at −1. A localised carrier's energy is from an orbital of the distorted cell without it, and moves with its band edge from r²SCAN to HSE06. Counted from the valence-band top, the runs put the level (+1/0) at 1.80 eV and the level (0/−1) at 2.40 eV. In mid-gap the formation energy came out at 1.70 eV."]}, "run_times": {"this_property": ["Our DFT code, r²SCAN single point, 2 runs (12 atoms): 11 s (36 k-points) and 33 s (120 k-points) on 4 vCPUs (Intel Xeon 6975P-C).", "Our DFT code, r²SCAN single point with band energies, 2 runs (12 atoms): 13 s (60 k-points, bands at 4 k-points) and 25 s (36 k-points, bands at 106 k-points) on 4 vCPUs.", "Our DFT code, r²SCAN single point with band energies, 2 runs (12 atoms, 36 k-points): 9 s (bands at 45 k-points) and 24 s (bands at 53 k-points) on 16 vCPUs (AMD EPYC).", "Our DFT code, HSE06 single point with band energies (12 atoms, 36 k-points, bands at 3 k-points): 1.9 min on 32 vCPUs (AMD EPYC).", "Our DFT code, r²SCAN DFPT Γ-point phonons, permittivity and Born charges with their ground state (12 atoms, 48 k-points, further k-points of its own for the field's response): 46 s on 16 vCPUs (AMD EPYC).", "pydefect, finite-size charge corrections, 15 runs: 2 to 3 s each on 4 vCPUs (AMD EPYC), summing to 33 s.", "Its runs, timed or not, include those on the perfect crystal, and any on an element, but not those behind its hull of competing phases."]}}